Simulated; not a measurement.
{"formula": "C4H16Cl4CuN2O2", "space_group": "C2/c", "property": "effective masses", "method": {"name": "r²SCAN+rVV10 without spin–orbit coupling or phonons, as the bare bands' conductivity masses, averaged over each edge's carriers at 300 K", "program": "The DFT code and BoltzTraP2 26.3.1"}, "notes": ["A carrier's mass is the harmonic mean over directions.", "The distance to the next band is the least at one k-point, among the states within 0.1 eV of the edge.", "A density-of-states mass is that of one band with both spins which would hold as many carriers.", "The moments are held in their order, which a real crystal may have lost at 300 K. Another order, even of nearly the same energy, can halve or double a heavy mass.", "Values are capped at 50 mₑ. A heavier mass is only rough, and the interpolation's noise can make it far too light.", "But for a few atoms, the crystal's cell is nearly 2 copies of a smaller one. The smaller cell's bands and phonon branches are folded into this one's zone, so a gap may be direct, or a state or mode lie at Γ, only by that folding.", "Coordinates of k are in the reciprocal axes of the conventional cell.", "The remaining notes are on the crystal's structure and ground state.", "r²SCAN binds monovalent Cu in halides too weakly against divalent Cu and the metal, by 0.3 to 0.5 eV for each Cu atom in our tests against measurement. So it makes the real CuCl, CuBr and CuI unstable, and halides with less Cu too stable.", "Without a U, the gap in r²SCAN+rVV10 of a compound with moments on an open d shell can be several times too narrow.", "r²SCAN+rVV10 can choose the wrong magnetic order, or give one to a crystal that really has none."], "caution": "Some of these results are doubtful; see the notes after them.", "structure": {"cell": {"a": 10.463, "b": 7.062, "c": 16.494, "beta": 103.96}, "sites": [["N", "8f", 0.2449, 0.2498, 0.0857], ["H", "8f", 0.0378, 0.0906, 0.6532], ["H", "8f", 0.0778, 0.2996, 0.6739], ["H", "8f", 0.1011, 0.4131, 0.0058], ["H", "8f", 0.1113, 0.0688, 0.0078], ["H", "8f", 0.1546, 0.2444, 0.8847], ["H", "8f", 0.1928, 0.2484, 0.1311], ["H", "8f", 0.2292, 0.4543, 0.5725], ["H", "8f", 0.2473, 0.0468, 0.5755], ["Cu", "4e", 0, 0.3467, 0.25], ["C", "8f", 0.2069, 0.4214, 0.0326], ["C", "8f", 0.2172, 0.0741, 0.0344], ["O", "8f", 0.0148, 0.2197, 0.6356], ["Cl", "8f", 0.0412, 0.2323, 0.3801], ["Cl", "8f", 0.1988, 0.473, 0.251]], "relaxed_in": "r²SCAN+rVV10", "starting_structure": "a measured one from the Crystallography Open Database"}, "values": {"electron_mass_mₑ": "over 50", "electron_masses_by_direction_mₑ": {"along b": "over 50", "at 2° from a": "over 50", "at 2° from the normal to the ab plane": "over 50"}, "electron_density_of_states_mass_mₑ": 18, "effective_density_of_conduction_states_at_300_K_per_cm3": 2e+21, "conduction_bottom_at": "zone-boundary point k = (1, 0, 0)", "distance_to_the_next_conduction_band_of_its_spin_eV": 0.0, "distance_to_the_conduction_bottom_of_the_other_spin_eV": 3.95, "hole_mass_mₑ": 9.0, "hole_masses_by_direction_mₑ": {"along b": 5.4, "along a": 7.1, "normal to the ab plane": "over 50"}, "hole_density_of_states_mass_mₑ": 4.9, "effective_density_of_valence_states_at_300_K_per_cm3": 2.8e+20, "valence_top_at": "Γ", "distance_to_the_next_valence_band_of_its_spin_eV": 0.0, "distance_to_the_valence_top_of_the_other_spin_eV": 0.08}, "ground_state": {"method": "r²SCAN+rVV10", "program": "dft", "energy_above_hull_meV_per_atom": 87, "magnetic_order": "ferromagnetic", "kind_of_order_is_decided_in_this_method": false}, "notes_on_the_results": {"notes": ["Electrons, whose edge lies at the zone-boundary point k = (1, 0, 0): 110 mₑ along b, 120 at 2° from a and 900 at 2° from the normal to the ab plane, with a harmonic mean of 160. Their density-of-states mass, that of one band with both spins which would hold as many carriers as all their valleys do, is 18.5 mₑ. Two bands of one spin meet at the edge, to within 5 meV. The other spin's edge lies about 3.95 eV higher.", "Holes, whose edge lies at Γ: 5.43 mₑ along b, 7.08 along a and 160 normal to the ab plane, with a harmonic mean of 9.05. Their density-of-states mass, that of one band with both spins which would hold as many carriers as all their valleys do, is 4.94 mₑ. At the edge's own wavevector, the next band of its spin lies 0.02 eV lower. Among the states within 0.1 eV of the edge, that vertical distance falls to zero. The other spin's edge lies about 0.08 eV lower.", "HSE06 puts the conduction bottom near k = (0, 0.4, 0), so the electrons' masses may differ from these.", "The gap of these bands, 1.22 eV, is well under HSE06's, 2.87, but HSE06 can overstate the gaps of such compounds, so either may be the nearer.", "The remaining notes are on the crystal's structure and ground state.", "Its volume ends 6% smaller than in the measured structure from which it began. The calculation leaves out thermal and zero-point expansion.", "The magnetic order is undecided, since the lowest states are too close to rank with confidence."], "on_the_method": {"known_error": "We have no test on magnets or on crystals of molecules or on bands as narrow as its electrons' and holes', whose masses depend strongly on the functional, and whose real carriers often hop as small polarons."}}, "run_times": {"this_property": ["r²SCAN+rVV10 single point with band energies, 5 runs (58 atoms, 72 k-points, spin-polarised): from 38 s (bands at 91 k-points) to 5.4 min (bands at 320 k-points) on 16 vCPUs, summing to 12 min.", "BoltzTraP2, band interpolation and Boltzmann transport (58 atoms, 14 bands, 82 irreducible k-points): 5 s on 4 vCPUs (AMD EPYC).", "Together these used 3.1 vCPU-hours."]}}